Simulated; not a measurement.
{"formula": "EuSn", "space_group": "Cmcm", "property": "surface energy and work function", "of": {"face": "(0 0 1)", "termination": "EuSn, with EuSn at 2.22 Å beneath it as cut"}, "method": {"name": "r²SCAN on a slab", "program": "dft", "known_error": "In our r²SCAN tests on four faces of Fe and Ni, work functions were 0.25 to 1.0 eV too low, and Fe's mean surface energy matched measurement; other magnets' are untested."}, "notes": ["The slab was started in the crystal's magnetic order, and no other was tried at the face.", "The surface stress is rough: in our test on one face of a metal, it went from 0.8 to 1.9 N/m with the mesh and the thickness.", "The moments are sizes, for each element's outermost atoms, however deep those lie. Each is within a sphere whose radius is about 0.4 of its atom's shortest bond, so a change in that bond at the face changes the value by that alone.", "The cut breaks 13.8 Eu–Sn (3.37 Å), 3.4 Eu–Eu (3.89 Å) and 3.4 Sn–Sn (2.94 Å) bonds per nm², for the two new faces together.", "The slab is bare and stoichiometric. A learned potential (PET-OMat) chose its cut and starting positions, from which r²SCAN relaxed it. A reconstruction may have been missed, and no other thickness was tried.", "The values leave out spin–orbit coupling.", "The remaining notes are on the crystal's structure and ground state.", "r²SCAN puts Eu's filled 4f levels too high, which narrows the gap of a compound of divalent Eu or closes it, and its volume can be 5% too small.", "r²SCAN can choose the wrong magnetic order in a metal."], "caution": "The crystal's structure or ground state is in some doubt; see the notes after the results.", "structure": {"cell": {"a": 4.908, "b": 11.827, "c": 4.443}, "sites": [["Eu", "4c", 0, 0.1352, 0.25], ["Sn", "4c", 0, 0.4185, 0.25]], "relaxed_in": "r²SCAN", "starting_structure": "a calculated one from the Materials Project", "slab": {"atoms": 12, "thickness_A": 13.3, "surface_cell": {"a": 4.91, "b": 6.4, "gamma": 67.5}}}, "values": {"surface_energy_J_per_m2": 0.73, "work_function_eV": 3.4, "tensile_surface_stress_averaged_over_directions_N_per_m": 1.3, "outer_atoms_move_out_from_slab_middle_A": {"Eu": 0.18, "Sn": 0.16}, "moment_within_spheres_of_topmost_atoms_μB": {"Eu": 6.92}, "their_moment_within_spheres_in_the_crystal_μB": {"Eu": 6.9}}, "ground_state": {"method": "r²SCAN", "program": "dft", "energy_above_hull_meV_per_atom": 0, "magnetic_order": "ferromagnetic"}, "notes_on_the_results": {"notes": ["Another cut of this face gives 0.82 J/m².", "The remaining notes are on the crystal's structure and ground state.", "Spin–orbit coupling takes the ground state's density of states at the Fermi level from 0.68 to 1.29 per eV per atom. So large a change may come from a sharp peak, and is then unreliable."]}, "run_times": {"this_property": ["The learned potential PET-OMat, first guess at the structure, which DFT may not use (4 atoms): 8 s on 4 vCPUs (AMD EPYC).", "The learned potential PET-OMat, screening and relaxations of candidate slabs, 3 runs (at most 96 atoms): from 23 s (1 face) to 73 s (13 faces) on 16 vCPUs, summing to 2.0 min.", "r²SCAN relaxation in a fixed cell, 4 runs (spin-polarised, cell with vacuum): from 62 s (12 atoms, 72 k-points, 4 steps) to 3.8 min (24 atoms, 24 k-points, 5 steps) on 16 vCPUs, summing to 7.2 min.", "r²SCAN single point, 8 runs (spin-polarised): from 21 s (4 atoms, 1,716 k-points) to 4.9 min (24 atoms, 54 k-points, cell with vacuum) on 16 vCPUs, summing to 11 min.", "Together these used 5.3 vCPU-hours.", "These runs were for 4 cuts of its faces together."]}}